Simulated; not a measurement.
{"formula": "CdSe", "space_group": "F-43m", "property": "Seebeck coefficient against doping and temperature", "of": {"carriers": "electrons"}, "method": {"name": "Boltzmann equation at a constant relaxation time, on r²SCAN's bands with spin–orbit coupling and without rVV10", "program": "The DFT code and BoltzTraP2 26.3.1", "known_error": "In our tests on 18 doped crystals with gaps under 1 eV in r²SCAN, it missed 76 measured coefficients by 24 μV/K in the median, and nine in ten by under 100."}, "notes": ["BoltzTraP2 interpolated the bands from 78 k-points that symmetry leaves distinct, and misses further points near the edges by about 1 meV.", "Each mass is that of one parabolic band with as many electrons and the same conductivity or Seebeck coefficient.", "While one sign of carrier conducts, the coefficient depends on how the relaxation time changes with energy, and not on its length. The second set of values has scattering in proportion to the density of states, which in doped crystals missed measurements by more, nearly always falling short, and sometimes had the wrong sign.", "The highest power factor is sought among the dopings of 10¹⁷ to 10²¹ per cm³ that give the coefficient the carriers' own sign, and leave the Fermi level within 0.5 eV of the gap.", "Doping only moves the Fermi level in the static crystal's bands, which is crude at 10²¹ per cm³. Phonon drag and polarons are left out, and whether the crystal can be so doped or so heated isn't calculated."], "caution": "Some of these results are doubtful; see the notes after them.", "structure": {"cell": {"a": 6.102}, "sites": [["Cd", "4a", 0, 0, 0], ["Se", "4c", 0.25, 0.25, 0.25]], "relaxed_in": "r²SCAN+rVV10", "starting_structure": "a calculated one from the Materials Project"}, "values": {"net_doping_per_cm3": [1e+18, 1e+19, 1e+20, 1e+21], "seebeck_coefficient_microvolt_per_K": {"300 K": [-203, -67, null, null], "600 K": [-293, -125, null, null], "900 K": [-350, -171, null, null]}, "seebeck_coefficient_with_scattering_by_density_of_states_microvolt_per_K": {"300 K": [-152, -33, null, null], "600 K": [-233, -73, null, null], "900 K": [-285, -109, null, null]}, "conductivity_over_relaxation_time_1e18_per_ohm_m_s": {"300 K": [0.26, 2.2, null, null], "600 K": [0.24, 2.1, null, null], "900 K": [0.22, 2.0, null, null]}, "undoped_seebeck_coefficient_microvolt_per_K": {"600 K": -606, "900 K": -397}, "undoped_seebeck_coefficient_with_scattering_by_density_of_states_microvolt_per_K": {"600 K": -785, "900 K": -515}, "undoped_conductivity_over_relaxation_time_1e18_per_ohm_m_s": {"600 K": 0.00039, "900 K": 0.016}, "undoped_carriers_of_each_sign_per_cm3": {"600 K": 1400000000000000.0, "900 K": 6.4e+16}, "fermi_level_above_the_conduction_band_bottom_eV": {"300 K": [0.02, 0.15, null, null], "600 K": [-0.04, 0.13, null, null], "900 K": [-0.12, 0.1, null, null]}, "conductivity_mass_in_electron_masses": {"300 K": [0.11, 0.13, null, null], "600 K": [0.12, 0.13, null, null], "900 K": [0.13, 0.14, null, null]}, "seebeck_mass_in_electron_masses": {"300 K": [0.098, 0.11, null, null], "600 K": [0.1, 0.11, null, null], "900 K": [0.11, 0.12, null, null]}, "highest_power_factor_over_relaxation_time_1e10_W_per_m_K2_s": {"300 K": 1.2, "600 K": 3.3, "900 K": 6.0}, "doping_at_that_power_factor_per_cm3": {"300 K": 3e+18, "600 K": 9e+18, "900 K": 2e+19}, "seebeck_coefficient_at_that_power_factor_microvolt_per_K": {"300 K": -135, "600 K": -134, "900 K": -133}, "gap_of_these_bands_eV": 0.96}, "ground_state": {"method": "r²SCAN+rVV10", "program": "dft", "energy_above_hull_meV_per_atom": 0, "magnetic_order": "none"}, "notes_on_the_results": {"notes": ["The bands have a gap of 0.96 eV, against a gap of 1.07 eV without spin–orbit coupling.", "Within 0.3 eV of their bottom, the conduction bands have minima at Γ (one valley).", "The undoped values hang on the gap, and the coefficient above all on the assumption that electrons and holes have the same relaxation time. At 600 and 900 K they hold only for a perfect crystal, since a real one's defects can outnumber so few carriers. At 600 K the coefficient can be tens of μV/K off, since the sums count no state over 18 kT from the Fermi level. At 300 K the gap is too wide for the sums to give them.", "A null Seebeck coefficient at one doping is where the Fermi level would lie over 0.5 eV beyond the gap, which wasn't calculated.", "The remaining notes are on the crystal's structure and ground state.", "At its size, the gap in r²SCAN+rVV10 is typically 20 to 40% too narrow, by our tests, and can be under half the real one."]}, "run_times": {"this_property": ["r²SCAN single point, 2 runs (2 atoms): 1 s (6×6×6 k-mesh) and 3 s (9×9×9 k-mesh) on 4 vCPUs.", "r²SCAN single point with band energies, 2 runs (2 atoms, 6×6×6 k-mesh): 2 s (bands at 2 k-points) and 3 s (bands at 45 k-points) on 4 vCPUs (Intel Xeon).", "r²SCAN+SOC single point with band energies, 4 runs (2 atoms, 6×6×6 k-mesh): from 7 s (bands at 12 k-points) to 12 s (bands at 44 k-points) on 4 vCPUs (AMD EPYC), summing to 36 s.", "BoltzTraP2, band interpolation and Boltzmann transport (2 atoms, 8 bands, 78 irreducible k-points): 15 s on 4 vCPUs (AMD EPYC).", "BoltzTraP2, band interpolation and search for valleys (2 atoms, 8 bands, 78 irreducible k-points): 25 s on 4 vCPUs (AMD EPYC).", "Together these used 5.7 vCPU-minutes."]}}